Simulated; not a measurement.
{"formula": "CdP4", "space_group": "P2_1/c", "property": "point defect", "of": {"defect": "N on P's site", "site": ["P", "4e", 0.2623, 0.2104, 0.7519]}, "method": {"name": "r²SCAN supercell at one k-point, searched from several starting structures in PBEsol, corrected for its size, and set against HSE06's band edges", "program": "VASP 6.6.1, with our DFT code for the band edges and the permittivity, and pydefect 0.10.1 for the correction"}, "notes": ["N₂ is taken as no richer than at 1000 K and 1 bar, and all else is at 0 K.", "An electron that might trap itself beside it wasn't sought. Only the nearest neighbours are listed, so longer bonds may be left out."], "values": {"host_band_gap_eV": 1.03, "stable_charges": [0], "transition_levels": [], "formation_energy_with_fermi_level_at_valence_band_top_eV": {"0": 1.29, "-2": 3.74}, "formation_energy_with_fermi_level_in_mid_gap_eV": 1.29, "growth_for_these_energies": {"favours_the_defect": "most", "chemical_potentials_from_elements_at_0_K_eV": {"N": -1.03, "P": -0.05}, "in_equilibrium_with": ["N₂ gas at 1000 K and 1 bar", "solid CdP₂ from the Materials Project"]}}, "structure": {"cell": {"a": 5.289, "b": 5.176, "c": 7.66, "beta": 99.41}, "sites": [["Cd", "2a", 0, 0, 0], ["P", "4e", 0.2623, 0.2104, 0.7519], ["P", "4e", 0.3995, 0.602, 0.1003]], "relaxed_in": "r²SCAN", "starting_structure": "a measured one from the Crystallography Open Database"}, "ground_state": {"method": "r²SCAN", "program": "our DFT code", "energy_above_hull_meV_per_atom": 0, "magnetic_order": "none"}, "repeats": [{"of": "the study of a defect", "report": ["With r²SCAN, our DFT code recomputed the charge states that are stable or nearly so, on VASP's structures, with its own PAW files and elemental energies. The conditions of growth, the permittivity and HSE06's shift of the band edges weren't recomputed. Our DFT code's orbitals weren't examined, so VASP's runs decide which states count, and which of them move with a band edge. VASP's values are in brackets. Counting from the valence-band top, it has no level in the gap. The defect's formation energy in mid-gap is 1.43 eV (1.29 eV).", "VASP finds no donor level, and the states that our DFT code repeated give none. VASP finds no acceptor level, and the states that our DFT code repeated give none."], "run_times": {"this_calculation": ["Our DFT code, r²SCAN single point, 2 runs (50 atoms, 1 k-point): 18 s each on 4 vCPUs (AMD EPYC).", "Our DFT code, r²SCAN single point with band energies (10 atoms, 90 k-points, bands at 26 k-points): 13 s on 4 vCPUs (AMD EPYC).", "Together these used 3.3 vCPU-minutes."]}}], "notes_on_the_results": {"notes": ["Charges from +2 to −2 were calculated, in a supercell of 50 atoms whose images lie 10.0 Å apart. There, at one mean-value k-point, away from Γ, VASP relaxed 17 defect structures with PBEsol, and then, with r²SCAN, the best at each charge that the defect held. A relaxation stops, often at its first step in the second functional, once it is predicted to gain under 4 meV more in the first or 8 meV in the second, and that gain is counted. One that runs out of steps may have up to 50 meV left. The size correction (after Kumagai and Oba) uses a static permittivity of 16 to 26 by axis. Of two sites it is on the one that is lowest at a charge of 0, by 0.62 eV in PBEsol. Its other charges were started only there, and on another site its levels may differ.", "Aligned by the mean electrostatic potential, HSE06's valence-band top lies 0.24 eV below r²SCAN's, and its conduction-band bottom 0.17 eV above r²SCAN's, whose gap is 0.62 eV with the supercell's settings. Unless it is said below, a deep level stays put while those edges move, so its depth changes by that edge's shift.", "The defect is neutral at every Fermi level, with no level in the gap. No negative state was found to be stable in the gap (though the crossing (0/−2) lies only 0.20 eV inside the conduction band).", "At a charge of 0, it has 2 P at 1.67 Å and 1 Cd at 2.61 Å, where P had 2 P at 2.18 Å and 1 Cd at 2.65 Å, and lies 0.5 Å off the site.", "At a charge of −2 it or the atoms near it can rearrange, but the best such structure that was found misses being stable by 0.39 eV where it comes nearest: it has 1 P at 1.59 Å and 1 Cd at 2.25 Å, where P had 2 P at 2.18 Å and 1 Cd at 2.65 Å (of which 1 P is now 2.98 Å away), and lies 0.9 Å off the site.", "The remaining notes are on the crystal's structure and ground state.", "At its size, the gap in r²SCAN is typically 20 to 40% too narrow, by our tests, and can be under half the real one."], "on_the_method": {"known_error": "This sort of defect wasn't checked systematically, but donors' levels deeper than 0.1 eV were 0.4 eV from measured ones on average, and anion vacancies' 0.6 eV; formation energies were 0.5 eV off for Schottky and Frenkel pairs, nearly all in halides, and a like calculation of neutral oxygen vacancies was 0.8 eV off."}}, "run_times": {"this_property": ["Our DFT code, r²SCAN single point (10 atoms, 48 k-points): 8 s on 4 vCPUs (AMD EPYC).", "Our DFT code, HSE06 single point with band energies (10 atoms, 72 k-points, bands at 5 k-points): 91 s on 16 vCPUs (AMD EPYC).", "Our DFT code, r²SCAN single point with band energies (10 atoms, 90 k-points, bands at 4 k-points): 10 s on 4 vCPUs (AMD EPYC).", "Our DFT code, r²SCAN DFPT Γ-point phonons, permittivity and Born charges with their ground state (10 atoms, 120 k-points, 486-point k-mesh for the density and further k-points of its own for the field's response): 78 s on 16 vCPUs (AMD EPYC).", "Our DFT code, r²SCAN DFPT Γ-point phonons with their ground state (10 atoms, 420 k-points): 64 s on 16 vCPUs (AMD EPYC).", "pydefect, finite-size charge corrections, 14 runs: 2 to 3 s each on 4 vCPUs (Intel Xeon), summing to 30 s.", "Its runs, timed or not, include those on the perfect crystal, and any on an element, but not those behind its hull of competing phases."]}}